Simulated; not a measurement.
{"formula": "MgMnAu2", "space_group": "P4/mmm", "property": "orbital make-up of the electronic states", "method": {"name": "r²SCAN, with Löwdin's projections of the states", "program": "our DFT code", "known_error": "In our tests on 61 crystals, our DFT code and VASP agreed within 0.05 eV on a centre and 1 point on a share nine times in ten, but another choice of orbitals often changes a share by 10 to 60% of itself, and typically moves a centre by 0.1 eV, or by 0.3 for an early metal's d and 0.7 for a metal's p."}, "notes": ["Our DFT code projects the states on free atoms' orbitals, made orthogonal by Löwdin's method, and our own script averages over energy, so counts and shares are approximate.", "A shell's centre is the mean energy of the middle 80% of its filled states, over all its element's atoms, and its marks are the means around their 10% and 90% points. Its count includes its share of the bonds, so a formally empty shell has one too.", "Energies are from the Fermi level, and states are counted down to −12 eV. A shell may have gaps between its marks, so its centre is a mean and needn't be a level. Weight in a distant band can pull a mark far out, and the centre too.", "Densities of states are of both spins, and are converged to about 5%, except beside narrow peaks and in dips. Those at the Fermi level are averaged over about 0.1 eV, so beside a steep edge they take in its tail.", "These states are calculated without spin–orbit coupling, which would split Au 5d.", "The remaining notes are on the crystal's structure and ground state.", "r²SCAN can give a metal moments that are too large, or that the real one lacks, and can choose the wrong order."], "caution": "Some of these results are doubtful; see the notes after them.", "structure": {"cell": {"a": 3.246, "c": 6.467}, "sites": [["Mg", "1a", 0, 0, 0], ["Mn", "1b", 0, 0, 0.5], ["Au", "2h", 0.5, 0.5, 0.2575]], "relaxed_in": "r²SCAN", "starting_structure": "a calculated one from the Alexandria database"}, "values": {"filled_shells": {"Mn 3d": {"electrons_per_atom": 5.5, "centre_eV": -3.5, "lower_mark_eV": -5.7, "upper_mark_eV": -1.9}, "Au 5d": {"electrons_per_atom": 9.8, "centre_eV": -5.11, "lower_mark_eV": -6.3, "upper_mark_eV": -3.5}}, "states_at_the_fermi_level_per_eV_per_atom": 0.35, "mean_states_per_eV_per_atom_in_ranges_from_the_fermi_level": {"−1.5 to 0 eV": 0.32, "−0.3 to 0 eV": 0.34, "0 to 0.3 eV": 0.36, "0 to 1.5 eV": 0.44}, "shares_at_the_fermi_level_percent": {"Mn 3d": 26, "Au 5d": 8, "the rest": 66}, "states_at_the_fermi_level_per_eV_per_atom_of_its_element": {"Mn 3d": 0.36, "Au 5d": 0.058}}, "ground_state": {"method": "r²SCAN", "program": "our DFT code", "energy_above_hull_meV_per_atom": 23, "magnetic_order": "ferromagnetic", "kind_of_order_is_decided_in_this_method": false}, "notes_on_the_results": {"notes": ["Within 1.5 eV of the Fermi level the density of states, per eV and atom and averaged over about 0.1 eV, is highest (0.69) at +1.30 eV. Within 1.5 eV of the Fermi level it is lowest (0.29) at the lower end of that range.", "The rest of the states lies in shells that aren't named, such as most elements' outer s, or in no orbital, as between the atoms. At the Fermi level it is so large that the named shells are a poor description. Most metals' empty p shells aren't projected on, so their neighbours' counts and shares take in part of that weight.", "The remaining notes are on the crystal's structure and ground state.", "The magnetic order is undecided, since the lowest states are too close to rank with confidence."]}, "run_times": {"this_property": ["Our DFT code, r²SCAN single point with density of states (4 atoms, 726 k-points, 4,000-point k-mesh for the density of states, spin-polarised): 46 s on 4 vCPUs (Intel Xeon)."]}}